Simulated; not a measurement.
{"formula": "Gd3NbO7", "space_group": "Pnma", "property": "orbital make-up of the electronic states", "method": {"name": "r²SCAN, with Löwdin's projections of the states", "program": "our DFT code", "known_error": "In our tests on 61 crystals, our DFT code and VASP agreed within 0.05 eV on a centre and 1 point on a share nine times in ten, but another choice of orbitals often changes a share by 10 to 60% of itself, and typically moves a centre by 0.1 eV, or by 0.3 for an early metal's d and 0.7 for a metal's p."}, "notes": ["Our DFT code projects the states on free atoms' orbitals, made orthogonal by Löwdin's method, and our own script averages over energy, so counts and shares are approximate.", "A shell's centre is the mean energy of the middle 80% of its filled states, over all its element's atoms, and its marks are the means around their 10% and 90% points. Its count includes its share of the bonds, so a formally empty shell has one too.", "What a shell has below the lowest energy that is counted, as in the 2s bands of N, O and F, is left out, so its count can be short.", "r²SCAN puts Gd's filled 4f states about 3 eV too high, and its empty ones too low.", "Energies are from the valence-band top, and states are counted down to −12 eV. A shell may have gaps between its marks, so its centre is a mean and needn't be a level. Weight in a distant band can pull a mark far out, and the centre too.", "The shares of the highest filled and the lowest empty state are means over any states that are degenerate with them. Those within 0.3 eV can differ, since a flatter band nearby can outweigh that state.", "The rest of the states lies in shells that aren't named, such as most elements' outer s, or in no orbital, as between the atoms. Most metals' empty p shells aren't projected on, so their neighbours' counts and shares take in part of that weight.", "The d shell of Gd is wide enough to take in part of the neighbours' states, so its weight in the filled states can be too high.", "These states are calculated without spin–orbit coupling, which would split Gd 4f.", "The remaining notes are on the crystal's structure and ground state.", "In a wide-gap oxide of Ti, V, Nb, Ta, Mo or W, the gap in r²SCAN is typically 0 to 15% below the measured edge of absorption, by our tests.", "r²SCAN can choose the wrong magnetic order, or give one to a crystal that really has none."], "caution": "The crystal's structure or ground state is in some doubt; see the notes after the results.", "structure": {"cell": {"a": 7.479, "b": 10.679, "c": 7.543}, "sites": [["Gd", "4c", 0.0138, 0.25, 0.2066], ["Gd", "8d", 0.2495, 0.5227, 0.0399], ["Nb", "4c", 0.0037, 0.25, 0.7471], ["O", "4c", 0.2479, 0.25, 0.6652], ["O", "8d", 0.0376, 0.126, 0.9521], ["O", "8d", 0.0431, 0.6121, 0.4087], ["O", "8d", 0.2428, 0.6169, 0.7706]], "relaxed_in": "r²SCAN", "starting_structure": "a calculated one from the Materials Project"}, "values": {"filled_shells": {"Gd 5d": {"electrons_per_atom": 1.1, "centre_eV": -2.46, "lower_mark_eV": -4.1, "upper_mark_eV": -1.0}, "Gd 4f": {"electrons_per_atom": 7.1, "centre_eV": -2.34, "lower_mark_eV": -2.7, "upper_mark_eV": -1.6}, "Nb 4d": {"electrons_per_atom": 2.5, "centre_eV": -4.03, "lower_mark_eV": -5.2, "upper_mark_eV": -2.2}, "O 2p": {"electrons_per_atom": 4.9, "centre_eV": -2.11, "lower_mark_eV": -4.2, "upper_mark_eV": -0.6}}, "shares_within_0.3_eV_of_the_valence_band_top_percent": {"O 2p": 83, "Gd 4f": 11, "Gd 5d": 3, "the rest": 3}, "shares_within_0.3_eV_of_the_conduction_band_bottom_percent": {"Nb 4d": 70, "O 2p": 18, "Gd 5d": 5, "Gd 4f": 4, "the rest": 2}, "shares_of_the_highest_filled_state_percent": {"O 2p": 85, "Gd 4f": 12, "Gd 5d": 1, "the rest": 3}, "shares_of_the_lowest_empty_state_percent": {"Nb 4d": 72, "O 2p": 17, "Gd 4f": 6, "Gd 5d": 4, "the rest": 1}}, "ground_state": {"method": "r²SCAN", "program": "our DFT code", "energy_above_hull_meV_per_atom": 6, "magnetic_order": "antiferromagnetic", "kind_of_order_is_decided_in_this_method": false}, "notes_on_the_results": {"notes": ["The remaining notes are on the crystal's structure and ground state.", "The crystal lies 6 meV per atom above another structure of this formula, one from the Materials Project in space group C222_1.", "The magnetic order is undecided, since the lowest states are too close to rank with confidence.", "The gap depends on the order: in r²SCAN and on the same k-points, another state, with a net moment of 7.0 μB per formula unit, has a gap that is 0.12 eV narrower."]}, "run_times": {"this_property": ["Our DFT code, r²SCAN single point with density of states (44 atoms, 48 k-points, 384-point k-mesh for the density of states, spin-polarised): 8.5 min on 16 vCPUs (AMD EPYC)."]}}